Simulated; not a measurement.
{"formula": "InGaP2S8", "space_group": "P222", "property": "second-order optical susceptibility", "method": {"name": "r²SCAN perturbation theory to third order, for the electrons at low frequency with the ions held, on the structure from r²SCAN+rVV10", "program": "The DFT code, with our own scripts for the figures over directions", "known_error": "In our tests on 17 crystals with gaps over 1.5 eV in r²SCAN, a main entry was typically 15% from the one measured with infrared light and at worst 3 times it, in NaNO₂, and small entries were far rougher."}, "notes": ["The response has local fields but no excitons, and keeps r²SCAN's own gap, which is about 2.9 eV on its k-mesh, though a mesh can miss the band edges.", "d is half of χ⁽²⁾, in Voigt's notation with x, y and z along a, b and c. Symmetry, and Kleinman's at low frequency, gives the entries that aren't listed, and all change sign in the inverted crystal.", "A powder's d is Kurtz and Perry's root mean square over orientations, which ignores phase matching. The largest d is a size, without its sign.", "Miller's ratio is the powder's d over the cube of the mean linear susceptibility.", "The remaining notes are on the crystal's structure and ground state.", "The gap in r²SCAN+rVV10 is typically 20 to 30% too narrow, by our tests."], "caution": "The crystal's structure or ground state is in some doubt; see the notes after the results.", "values": {"powder_d_pm_per_V": 2.4, "largest_d_with_pump_and_harmonic_polarised_alike_pm_per_V": 3.28, "light_polarised_for_that_d": "at θ = 55° from z and φ = 45° from x", "d_pm_per_V": {"d14": 2.84}, "refractive_indices_for_light_polarised": {"along a": 2.066, "along b": 2.042, "along c": 1.928}, "miller_ratio_pm_per_V": 0.084}, "structure": {"cell": {"a": 5.743, "b": 6.104, "c": 9.228}, "sites": [["In", "1a", 0, 0, 0], ["Ga", "1g", 0, 0.5, 0.5], ["P", "1c", 0, 0.5, 0], ["P", "1h", 0.5, 0.5, 0.5], ["S", "4u", 0.2103, 0.2975, 0.1236], ["S", "4u", 0.278, 0.299, 0.6149]], "relaxed_in": "r²SCAN+rVV10", "starting_structure": "a calculated one, made by putting other elements into a structure from the Materials Project or the Crystallography Open Database and relaxing it with the learned potential PET-OMat"}, "ground_state": {"method": "r²SCAN+rVV10", "program": "dft", "energy_above_hull_meV_per_atom": 80, "magnetic_order": "none"}, "notes_on_the_results": {"notes": ["The remaining notes are on the crystal's structure and ground state.", "In a separate calculation of its elastic constants at 0 K, a strain lowered the structure's energy, so it came out mechanically unstable. These values are for it undistorted."]}, "run_times": {"this_property": ["r²SCAN DFPT Raman tensors and χ⁽²⁾ with their ground state (12 atoms, 48 k-points, further k-points of its own for the field's response): 51 s on 16 vCPUs (AMD EPYC)."]}}